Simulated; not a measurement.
{"formula": "GdInF6", "space_group": "Fm-3m", "property": "Mössbauer parameters", "of": {"nucleus": "155Gd"}, "method": {"name": "r²SCAN", "program": "dft", "known_error": "In our tests its isomer shifts missed 17 measured ones by 0.02 mm/s on average, of a range of 0.7."}, "notes": ["The parameters are for atoms at rest. Velocities are for the γ ray of 86.5 keV.", "The isomer shift is against a source in SmPd₃, from the density at the nucleus by a straight line that is fitted to the measured shifts of 17 sites. Thirteen of those sites are in closely related silicides, and none is in an oxide.", "The remaining notes are on the crystal's structure and ground state.", "The gap of a halide in r²SCAN is typically 25 to 35% too narrow, by our tests.", "r²SCAN can choose the wrong magnetic order, or give one to a crystal that really has none."], "caution": "The crystal's structure or ground state is in some doubt; see the notes after the results.", "structure": {"cell": {"a": 8.583}, "sites": [["Gd", "4a", 0, 0, 0], ["In", "4b", 0.5, 0.5, 0.5], ["F", "24e", 0.2584, 0, 0]], "relaxed_in": "r²SCAN", "starting_structure": "a calculated one from the Alexandria database"}, "values": {"sites": {"Gd": {"isomer_shift_mm_per_s": 0.6, "quadrupole_coupling_mm_per_s": 0}}}, "ground_state": {"method": "r²SCAN", "program": "dft", "energy_above_hull_meV_per_atom": 71, "magnetic_order": "ferromagnetic", "kind_of_order_is_decided_in_this_method": false}, "notes_on_the_results": {"notes": ["No hyperfine field is given, since in our tests at Eu and Gd its contact part was 3 to 8 times the whole measured field.", "The remaining notes are on the crystal's structure and ground state.", "The magnetic order is undecided, since the lowest states are too close to rank with confidence.", "The gap depends on the order: in r²SCAN and on the same k-points, another state, with opposed spins and no net moment, has a gap that is 0.06 eV wider."]}, "run_times": {"this_property": ["r²SCAN single point with electric field gradients (8 atoms, 6×6×6 k-mesh, spin-polarised): 14 s on 4 vCPUs (Intel Xeon)."]}}